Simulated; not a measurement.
{"material": "amorphous Si₀.₈Be₀.₂O₁.₈ on 4H-SiC", "family": "amorphous insulators on GaN and silicon carbide", "design": {"channel": "4H-SiC", "host": "Si", "guest": "Be", "share": 0.2, "nitrogen": 0}, "what": "one cell of amorphous Si₀.₈Be₀.₂O₁.₈", "formula": "Be9O81Si36", "method": "Quenched from the melt with the learned potential PET-MAD, which also gave the vibrations, and relaxed with its cell in r²SCAN (our DFT code). The gap with vibrations is from one snapshot, so its difference from the gap at rest is noisy. A gap is at Γ. It passes over one filled level for every 20 anions, and up to as many empty ones that are spread over fewer than ten atoms. The optical permittivity is from r²SCAN in VASP.", "check_against_measurements": {"summary": "Barriers for holes were compared with 18 photoemission values from three groups, mostly of simple oxides on GaN. A change of insulator within one group's values was 0.63 eV off, against 1.03 eV for predicting no change, but among the metal oxides alone it was hardly better than predicting no change. Barriers for electrons failed the same check (1.6 eV off, no better than no change), and oxynitrides, the interface's own dipole and the other properties are unchecked.", "properties": {"barrier for holes": {"bar": "missed, with an error in a change of 0.63 eV, where 0.5 was allowed and predicting no change gives 1.03", "least_change_taken_as_resolved": "0.65 eV"}}, "failed": {"barrier for electrons": "an error in a change of 1.63 eV, against a bar of 0.50 and 1.60 for predicting no change"}}, "known_limit": "Against 12 measured cases on GaN and SiC, ten of this method's conduction edges were within about 0.8 eV, as often high as low. MgO's was about 3 eV too low, and that of an oxide of Al and Ti 1.5 eV too high. So a change in the barrier for electrons between insulators was no better than predicting none.", "caveats": ["By our own rule, a cell is partly crystallised if its cations' strongest Bragg peak is over half a perfect crystal's. Glassy ones have 0.15 to 0.4 of it, and some lie between.", "The hybrid's gaps of these glasses can miss those of real films by about 2 eV either way. Silica's is 9.9 eV against a measured 8.9 (Afanas'ev and Stesmans, 2000), and MgO's barriers on GaN are 2.3 eV for holes and 0.1 for electrons, against a measured 1.2 and 2.8 (Supardan and colleagues, 2019)."], "quench_ps": 13.8, "partly_crystallised": false, "density_g_cm3": 2.248, "optical_permittivity_zz": 2.195, "gap_ev": {"r2scan": 5.59, "hse06": 6.703, "dielectric_dependent_pbe0": 9.583, "dielectric_dependent_pbe0_with_vibrations": 9.358}, "cations": {"Be": {"anions_around": 3.111, "median_bond_angstrom": 1.568}, "Si": {"anions_around": 4.0, "median_bond_angstrom": 1.621}}, "largest_force_left_ev_angstrom": 0.055, "structure_from_learned_potential": {"lattice_angstrom": [[12.017, 0.0, 0.0], [0.0, 12.017, 0.0], [0.0, 0.0, 12.017]], "sites_fractional": [["O", 0.6548, 0.4457, 0.4879], ["O", 0.5489, 0.4139, 0.1421], ["O", 0.6968, 0.2067, 0.8376], ["O", 0.2197, 0.9494, 0.9685], ["O", 0.8049, 0.5199, 0.8037], ["O", 0.6606, 0.5818, 0.0652], ["O", 0.0449, 0.6915, 0.2744], ["Si", 0.0043, 0.6728, 0.3989], ["O", 0.7951, 0.9673, 0.1618], ["O", 0.4915, 0.2901, 0.8434], ["O", 0.8436, 0.6807, 0.1298], ["O", 0.3116, 0.1193, 0.0689], ["O", 0.516, 0.2465, 0.6169], ["O", 0.368, 0.0818, 0.5802], ["Si", 0.5499, 0.842, 0.5653], ["O", 0.5158, 0.5883, 0.6117], ["Si", 0.5532, 0.7086, 0.3347], ["Si", 0.4302, 0.0347, 0.4705], ["O", 0.8799, 0.8658, 0.9864], ["Si", 0.9154, 0.5401, 0.8712], ["O", 0.3858, 0.4426, 0.733], ["Si", 0.3789, 0.6773, 0.1659], ["Si", 0.367, 0.3329, 0.8095], ["Si", 0.0572, 0.1117, 0.5297], ["Si", 0.7297, 0.6276, 0.1719], ["O", 0.0934, 0.4606, 0.5925], ["Si", 0.3879, 0.2126, 0.6027], ["O", 0.2641, 0.5413, 0.9966], ["O", 0.6317, 0.2771, 0.3376], ["Be", 0.1645, 0.2119, 0.7088], ["Si", 0.1806, 0.5386, 0.5262], ["Si", 0.769, 0.8939, 0.6881], ["O", 0.0962, 0.3079, 0.7471], ["O", 0.262, 0.2062, 0.2649], ["Si", 0.8724, 0.479, 0.3056], ["O", 0.4383, 0.811, 0.6371], ["Be", 0.6327, 0.2901, 0.6226], ["O", 0.9434, 0.78, 0.4518], ["O", 0.8436, 0.9184, 0.5837], ["O", 0.2114, 0.8157, 0.341], ["Si", 0.7113, 0.3368, 0.4262], ["O", 0.9211, 0.5645, 0.3965], ["Be", 0.1599, 0.7338, 0.2663], ["O", 0.757, 0.5221, 0.2531], ["Si", 0.5414, 0.5193, 0.4963], ["O", 0.4965, 0.8291, 0.8482], ["Be", 0.9382, 0.6635, 0.0553], ["O", 0.1102, 0.6409, 0.4779], ["O", 0.8346, 0.1453, 0.3065], ["O", 0.3059, 0.9206, 0.174], ["Si", 0.9275, 0.8096, 0.8742], ["Si", 0.425, 0.4206, 0.1921], ["O", 0.1586, 0.1463, 0.4491], ["Be", 0.8708, 0.2739, 0.5706], ["Be", 0.239, 0.4009, 0.0075], ["O", 0.4391, 0.9486, 0.0181], ["O", 0.0102, 0.9929, 0.4817], ["O", 0.9327, 0.6745, 0.9164], ["O", 0.3438, 0.3393, 0.1148], ["Si", 0.186, 0.638, 0.0459], ["O", 0.4072, 0.3684, 0.3142], ["O", 0.2834, 0.5847, 0.6023], ["Si", 0.7752, 0.0313, 0.2807], ["Si", 0.0299, 0.4089, 0.6987], ["O", 0.8347, 0.3663, 0.3756], ["O", 0.391, 0.6521, 0.7808], ["O", 0.7755, 0.0517, 0.9618], ["O", 0.1536, 0.0212, 0.2772], ["Si", 0.1481, 0.1515, 0.3149], ["Be", 0.7889, 0.4258, 0.7228], ["O", 0.4804, 0.5073, 0.9539], ["O", 0.5695, 0.7742, 0.4502], ["O", 0.7473, 0.0131, 0.7466], ["O", 0.281, 0.341, 0.9055], ["O", 0.2369, 0.689, 0.1651], ["Si", 0.5408, 0.917, 0.9399], ["O", 0.319, 0.2754, 0.5047], ["O", 0.0579, 0.5982, 0.0768], ["Be", 0.9331, 0.2045, 0.3548], ["O", 0.5347, 0.583, 0.3791], ["Si", 0.2532, 0.9326, 0.2993], ["O", 0.1218, 0.3884, 0.062], ["O", 0.1054, 0.1157, 0.6529], ["Si", 0.7742, 0.938, 0.0347], ["O", 0.2357, 0.4642, 0.4254], ["O", 0.5737, 0.0306, 0.8746], ["O", 0.6567, 0.7134, 0.2488], ["Si", 0.0169, 0.46, 0.0873], ["O", 0.0189, 0.5081, 0.792], ["Si", 0.6222, 0.3184, 0.8425], ["O", 0.437, 0.4394, 0.5075], ["O", 0.4086, 0.6977, 0.0391], ["Si", 0.3434, 0.3834, 0.4315], ["O", 0.6589, 0.3893, 0.9499], ["O", 0.8968, 0.3705, 0.6606], ["Si", 0.3475, 0.2084, 0.1624], ["O", 0.7389, 0.2652, 0.5409], ["O", 0.2759, 0.8369, 0.7915], ["O", 0.4431, 0.7444, 0.2627], ["O", 0.654, 0.8773, 0.0061], ["O", 0.8166, 0.9393, 0.3714], ["O", 0.3492, 0.9723, 0.3859], ["O", 0.0378, 0.2167, 0.2861], ["O", 0.6683, 0.371, 0.7221], ["Si", 0.4, 0.7874, 0.7648], ["Si", 0.9066, 0.9082, 0.4666], ["O", 0.8397, 0.8155, 0.7742], ["Si", 0.5868, 0.476, 0.0256], ["Si", 0.3168, 0.9847, 0.0573], ["O", 0.9585, 0.4463, 0.2069], ["Be", 0.3901, 0.5917, 0.9657], ["O", 0.3125, 0.2377, 0.7182], ["O", 0.5349, 0.9659, 0.5185], ["O", 0.9526, 0.202, 0.5025], ["Si", 0.5611, 0.1654, 0.3024], ["O", 0.9203, 0.4741, 0.9906], ["O", 0.6409, 0.0596, 0.28], ["O", 0.4773, 0.1848, 0.1971], ["O", 0.6553, 0.8328, 0.6491], ["Si", 0.1811, 0.8492, 0.8873], ["Si", 0.6982, 0.0758, 0.8547], ["O", 0.1727, 0.7363, 0.9595], ["O", 0.483, 0.1407, 0.4076], ["Si", 0.3949, 0.5626, 0.6767], ["O", 0.3841, 0.5464, 0.1979], ["O", 0.051, 0.857, 0.8434]]}, "structure_after_r2scan": {"lattice_angstrom": [[11.64, -0.02, -0.093], [-0.02, 12.644, -0.336], [-0.093, -0.336, 11.993]], "sites_fractional": [["O", 0.6589, 0.4403, 0.4892], ["O", 0.5517, 0.4149, 0.1412], ["O", 0.6981, 0.1962, 0.8536], ["O", 0.2156, 0.9528, 0.9545], ["O", 0.7937, 0.5214, 0.795], ["O", 0.6597, 0.5766, 0.067], ["O", 0.0713, 0.6551, 0.2922], ["Si", 0.0122, 0.6658, 0.4099], ["O", 0.8142, 0.972, 0.1634], ["O", 0.4925, 0.2849, 0.8426], ["O", 0.8409, 0.6846, 0.1362], ["O", 0.3055, 0.1168, 0.0666], ["O", 0.5152, 0.2496, 0.6059], ["O", 0.3546, 0.0978, 0.5692], ["Si", 0.5349, 0.8421, 0.5696], ["O", 0.5303, 0.5822, 0.6232], ["Si", 0.5511, 0.6993, 0.345], ["Si", 0.414, 0.0341, 0.4651], ["O", 0.8876, 0.8599, 0.9921], ["Si", 0.9038, 0.5465, 0.8696], ["O", 0.403, 0.4417, 0.735], ["Si", 0.3806, 0.6582, 0.1644], ["Si", 0.3727, 0.3403, 0.8062], ["Si", 0.0612, 0.1116, 0.5314], ["Si", 0.7287, 0.6262, 0.1761], ["O", 0.0948, 0.4617, 0.6016], ["Si", 0.3822, 0.2219, 0.5904], ["O", 0.2534, 0.5586, 0.9707], ["O", 0.6313, 0.2667, 0.3407], ["Be", 0.1671, 0.2239, 0.7111], ["Si", 0.1805, 0.5393, 0.5399], ["Si", 0.7699, 0.899, 0.6872], ["O", 0.0967, 0.3161, 0.7512], ["O", 0.2699, 0.2031, 0.2688], ["Si", 0.8721, 0.4831, 0.3082], ["O", 0.4333, 0.7918, 0.6433], ["Be", 0.6362, 0.2843, 0.6194], ["O", 0.958, 0.7823, 0.4379], ["O", 0.8486, 0.8944, 0.5821], ["O", 0.1745, 0.8381, 0.3132], ["Si", 0.7144, 0.3355, 0.4238], ["O", 0.9185, 0.567, 0.4057], ["Be", 0.1603, 0.7308, 0.2635], ["O", 0.7561, 0.5272, 0.254], ["Si", 0.5483, 0.5172, 0.5025], ["O", 0.5011, 0.8233, 0.8548], ["Be", 0.9283, 0.6735, 0.051], ["O", 0.1074, 0.641, 0.507], ["O", 0.8465, 0.1382, 0.3167], ["O", 0.2973, 0.927, 0.1608], ["Si", 0.921, 0.8053, 0.8724], ["Si", 0.4224, 0.4136, 0.1874], ["O", 0.1604, 0.1368, 0.4448], ["Be", 0.876, 0.2742, 0.5735], ["Be", 0.2169, 0.433, 0.9721], ["O", 0.4405, 0.958, 0.0119], ["O", 0.0112, 0.9937, 0.4931], ["O", 0.92, 0.6774, 0.9104], ["O", 0.3516, 0.3215, 0.1155], ["Si", 0.1813, 0.6487, 0.0386], ["O", 0.4069, 0.3793, 0.3141], ["O", 0.2888, 0.5805, 0.6187], ["Si", 0.7871, 0.0285, 0.2855], ["Si", 0.0312, 0.4122, 0.7048], ["O", 0.8347, 0.3723, 0.368], ["O", 0.4048, 0.6446, 0.7952], ["O", 0.7903, 0.0424, 0.9602], ["O", 0.139, 0.0362, 0.2569], ["Si", 0.1496, 0.1566, 0.3125], ["Be", 0.7864, 0.4207, 0.7234], ["O", 0.4791, 0.4995, 0.9515], ["O", 0.5662, 0.7732, 0.4569], ["O", 0.7652, 0.0199, 0.7406], ["O", 0.2816, 0.3571, 0.8987], ["O", 0.2393, 0.6857, 0.1616], ["Si", 0.5462, 0.9187, 0.9389], ["O", 0.3162, 0.2853, 0.494], ["O", 0.0503, 0.6123, 0.0726], ["Be", 0.9412, 0.2068, 0.3627], ["O", 0.5432, 0.5819, 0.3917], ["Si", 0.2323, 0.944, 0.2798], ["O", 0.1134, 0.4141, 0.0445], ["O", 0.1116, 0.1268, 0.6547], ["Si", 0.7852, 0.9403, 0.0366], ["O", 0.2311, 0.47, 0.4321], ["O", 0.5849, 0.0166, 0.8659], ["O", 0.6529, 0.7066, 0.2564], ["Si", 0.0078, 0.481, 0.0842], ["O", 0.0163, 0.5084, 0.8012], ["Si", 0.6287, 0.3062, 0.8486], ["O", 0.4369, 0.4455, 0.512], ["O", 0.4197, 0.6849, 0.0432], ["Si", 0.3409, 0.3911, 0.4305], ["O", 0.6651, 0.3854, 0.9526], ["O", 0.8976, 0.3713, 0.6623], ["Si", 0.3514, 0.2028, 0.1616], ["O", 0.7441, 0.2683, 0.5355], ["O", 0.274, 0.8146, 0.7962], ["O", 0.4331, 0.7203, 0.2747], ["O", 0.6586, 0.8858, 0.0123], ["O", 0.823, 0.9393, 0.373], ["O", 0.3284, 0.9779, 0.3753], ["O", 0.0444, 0.233, 0.2953], ["O", 0.6764, 0.3496, 0.7291], ["Si", 0.4035, 0.7731, 0.7723], ["Si", 0.9146, 0.9027, 0.4662], ["O", 0.8242, 0.8215, 0.7794], ["Si", 0.5875, 0.4712, 0.026], ["Si", 0.3128, 0.9893, 0.049], ["O", 0.9596, 0.4585, 0.2054], ["Be", 0.3987, 0.5934, 0.9515], ["O", 0.3111, 0.2525, 0.7093], ["O", 0.4985, 0.9535, 0.5244], ["O", 0.9586, 0.2026, 0.5058], ["Si", 0.5656, 0.1544, 0.3043], ["O", 0.9029, 0.4936, 0.9914], ["O", 0.6495, 0.055, 0.2792], ["O", 0.4829, 0.1732, 0.1975], ["O", 0.6443, 0.8543, 0.653], ["Si", 0.1767, 0.845, 0.8868], ["Si", 0.7098, 0.0706, 0.8549], ["O", 0.1641, 0.7534, 0.9744], ["O", 0.4881, 0.1234, 0.4069], ["Si", 0.4074, 0.5563, 0.6863], ["O", 0.3731, 0.5322, 0.1829], ["O", 0.0463, 0.8445, 0.8334]]}, "run_times": ["r²SCAN and HSE06 on the channel's crystal in our DFT code (8 atoms): 8 s on 16 vCPUs (Intel Xeon).", "melt, quench and vibrations of the glass with PET-MAD, 6 runs (126 atoms): 2,245 to 2,468 s each on 4 vCPUs (AMD EPYC).", "r²SCAN relaxation of the glass in our DFT code, 6 runs (126 atoms): 110 to 371 s each on 16 vCPUs (AMD EPYC).", "levels of the glass in our DFT code, once with HSE06 and twice with dielectric-dependent PBE0, 6 runs (126 atoms): 200 to 376 s each on 16 vCPUs (AMD EPYC, Intel Xeon).", "melt and quench of the insulator on the channel with PET-MAD, 10 runs (292 atoms): 697 to 2,661 s each on 16 vCPUs (AMD EPYC, Intel Xeon).", "r²SCAN relaxation of the stack in our DFT code, 10 runs (388 atoms): 176 to 300 s each on 16 vCPUs (AMD EPYC, Intel Xeon)."]}